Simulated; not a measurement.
{"fragment": "CHCH2CH2C", "formula": "C4H5", "face": "Ru(0001)", "about": "Part of a network of reactions for the thermal atomic layer deposition of Ru on itself. The slab was cut from the crystal at rev-vdW-DF2's lattice (a = 2.711, c = 4.276 Å), and is 6.4 Å thick, with its lowest 50% of atoms held. In rev-vdW-DF2's tests of this slab with Cl, CO and an adatom, a finer k-mesh than the energies' moved an energy of adsorption by up to 0.01 eV (0.5%), a wider cell (where the site was the same) by 0.01 eV (0.6%), and more held layers by 0.07 eV (3.3%), where the percentages are of those energies' mean size.", "method": "Plane-wave PAW DFT. rev-vdW-DF2 made the structures and vibrations, from starts that learned potentials proposed, and r²SCAN+rVV10, optB88-vdW and RPBE are single points on those structures. optB88-vdW is close kin to rev-vdW-DF2, so their agreement shows little, and RPBE has no dispersion, so it binds large fragments too weakly. A star marks what is adsorbed. Each fragment is alone in its cell on a clean face, where a film that grows is crowded and rough. Energies are electronic, with no zero-point energy unless they say so. The slab is Ru64, with its lowest 32 atoms held, in a cell of 1.02 nm² by 22.5 Å, with a dipole correction. Its k-mesh is 2×2 shifted for structures and 3×3 shifted for energies, which are extrapolated from a Gaussian smearing of 0.2 eV. Each energy had a search for lower electronic states. rev-vdW-DF2's also tested for a magnet, and the other methods have spin only where it found one. Free molecules and solids were relaxed in rev-vdW-DF2 too, in cells and meshes of their own, and each method has one cutoff for them and the slab. Atoms count as bonded within 1.22 times the sum of their covalent radii plus 0.1 Å, and hollows of different stacking aren't told apart. Wavenumbers are with the slab held still, so by the reduced mass the stretch of a bond to one of its atoms is too low, by up to about half where that atom is much the lighter.", "search": "The learned potential PET-MAD relaxed 112 starts, which were made by docking it at random sites. It then tried 64 changes to the lowest. Another learned potential relaxed 144 more starts. DFT relaxed 3 of the proposed structures.", "known_errors": ["Against 9 binding energies of H, O and small molecules on Ru, Rh and Ir, derived from measurements, the mean absolute error was 0.33 eV (29% of the mean size) in rev-vdW-DF2, 0.49 (43%) in r²SCAN+rVV10, 0.33 (29%) in optB88-vdW and 0.29 (25%) in RPBE. In rev-vdW-DF2, all of them were too strong. RPBE's error is mostly that of NH₃ and two alkanes, which it binds too weakly or not at all. In rev-vdW-DF2, 7 differences between them of over 0.2 eV (0.61 on average) were 25% off, and 100% had the right sign. So rev-vdW-DF2 missed our pass mark (0.2 eV and 25%, with differences under 50% off and 85% right in sign). Trends between faces are barely tested. No measured case had a halogen, a precursor or a large ligand, or was on Mo or a compound.", "A random 75 early fragments were searched again, about three times as hard and from another seed. In rev-vdW-DF2 that found a state over 0.1 eV lower (3% of a mean formation energy) in 6 of them, by at most 0.8 eV. The larger ones among them had had about 50 to 65 starts on PET-MAD, where later ones have 112."], "first_starts_that_became_something_else_on_PET-MAD": {"CH2CHCH2C*": 8, "CHCH2CHC* + H*": 5, "cyclo[CCH2CH2CH]*": 2, "CHCH2CCH* + H*": 2, "others": 1}, "formation_energy_eV": {"reaction": "4 CH4(g) → CHCH2CH2C* + 5.5 H2(g)", "rev-vdW-DF2": 2.59, "r²SCAN+rVV10": 2.88, "optB88-vdW": 2.76, "RPBE": 4.14, "range": "1.55 eV, 50% of their mean size (0.29 eV without RPBE)", "signs": "agree"}, "in_rev-vdW-DF2": {"bonded": "C to 3 Ru (×2); H to 1 Ru", "bonds_to_the_slab_Å": {"C1–Ru(s)": [2.01, 2.02, 2.04], "C8–Ru(s)": [2.08, 2.1, 2.22], "H9–Ru(s)": [1.84]}, "own_bonds_Å": {"C1–C2": 1.51, "C2–H3": 1.1, "C2–H4": 1.1, "C2–C5": 1.55, "C5–H6": 1.1, "C5–H7": 1.1, "C5–C8": 1.53, "C8–H9": 1.21}, "bader_charge_e": -0.76, "bader_charges_e": {"C1": -0.5, "C2": 0.04, "H3": 0.02, "H4": 0.03, "C5": 0.06, "H6": 0.02, "H7": 0.02, "C8": -0.42, "H9": -0.03}, "work_function_eV": {"clean": 5.3, "with_it": 4.66}, "d_band_centre_of_the_bonded_atoms_when_clean_eV": -1.46, "largest_move_of_a_slab_atom_Å": 0.11, "wavenumbers_cm-1": "91 126 194 325 364 377 437 520 586 652 757 886 921 997 1051 1110 1154 1218 1258 1392 1406 1445 1963 2905 2913 2936 2953", "poses_and_their_eV_above_it_on_the_structures_mesh": [["C to 3 Ru (×2); H to 1 Ru", 0.0], ["C to 3 Ru (×2); H to 1 Ru", 0.21], ["C to 3 Ru (×2)", 0.24]], "structure_Å": "C1 0.00 0.00 1.26; C2 -0.44 0.19 2.70; H3 -1.17 -0.60 2.98; H4 0.43 0.06 3.37; C5 -1.05 1.60 2.86; H6 -0.33 2.25 3.38; H7 -1.96 1.57 3.48; C8 -1.34 2.24 1.50; H9 -1.52 3.39 1.80; Ru(s) -1.41 -0.84 0.06; Ru(s) 1.42 -0.81 0.10; Ru(s) 0.03 1.62 0.06; Ru(s) -2.74 1.56 0.10; Ru(s) -1.32 3.91 0.04"}, "run_times": ["a search for a fragment's poses with the learned potential PET-MAD (73 atoms): 428 s on 16 vCPUs (Intel Xeon).", "relaxations with a learned potential, and not DFT (73 atoms): 15 s on one shared H100.", "rev-vdW-DF2 relaxation of a slab, 4 runs (64 to 73 atoms): 29 to 214 s each on 16 vCPUs (AMD EPYC, Intel Xeon).", "rev-vdW-DF2 single point on a slab, with a search for lower electronic states, 3 runs (64 to 73 atoms): 16 to 844 s each on 16 vCPUs (AMD EPYC, Intel Xeon).", "r²SCAN+rVV10 single point on a slab, with a search for lower electronic states, 2 runs (64 to 73 atoms): 130 to 151 s each on 16 vCPUs (AMD EPYC).", "optB88-vdW single point on a slab, with a search for lower electronic states, 2 runs (64 to 73 atoms): 32 to 62 s each on 16 vCPUs (AMD EPYC, Intel Xeon).", "RPBE single point on a slab, with a search for lower electronic states, 2 runs (64 to 73 atoms): 24 to 38 s each on 16 vCPUs (AMD EPYC).", "rev-vdW-DF2 force constants of an adsorbate by finite differences in the DFT code, 2 runs (73 atoms): 406 to 1,272 s each on 16 vCPUs (AMD EPYC, Intel Xeon)."]}